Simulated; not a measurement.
{"formula": "Al2O3", "space_group": "R-3c", "property": "point defect", "of": {"defect": "Sn on Al's site"}, "method": {"name": "r²SCAN supercell at one k-point, searched from several starting structures in PBEsol, corrected for its size, and set against HSE06's band edges, with the energies of the states that are stable or nearly so from a larger supercell of 190 atoms", "program": "VASP 6.6.1, with our DFT code for the band edges and the permittivity, and pydefect 0.10.1 for the correction", "known_error": "Twenty donors' levels were 0.15 eV from measured ones on average, but the seven deeper than 0.1 eV were 0.4 off and the worst 1.4; formation energies were 0.5 eV off for Schottky and Frenkel pairs, nearly all in halides, and a like calculation of neutral oxygen vacancies was 0.8 eV off; those tests had no larger supercell."}, "notes": ["Charges from +1 to −1 were calculated, in a supercell of 80 atoms whose images lie 9.5 Å apart. There, at one mean-value k-point, away from Γ, VASP relaxed 13 defect structures with PBEsol, and then, with r²SCAN, the best at each charge that the defect held. A relaxation stops, often at its first step in the second functional, once it is predicted to gain under 4 meV more in the first or 8 meV in the second, and that gain is counted. One that runs out of steps may have up to 50 meV left. The size correction (after Kumagai and Oba) uses a static permittivity of 9.3 to 11.3 by axis.", "The remaining notes are on the crystal's structure and ground state.", "The gap in r²SCAN is typically 20 to 30% too narrow, by our tests."], "caution": "Some of these results are doubtful; see the notes after them.", "values": {"host_band_gap_eV": 8.09, "stable_charges": [1, -1], "further_charges_may_be_stable": true, "transition_levels": [{"charges": "+1/-1", "above_valence_band_eV": 5.91, "below_conduction_band_eV": 2.18}], "formation_energy_with_fermi_level_at_valence_band_top_eV": {"+1": -2.06, "0": 3.9, "-1": 9.76}, "formation_energy_with_fermi_level_in_mid_gap_eV": 1.99, "growth_for_these_energies": {"favours_the_defect": "most", "chemical_potentials_from_elements_at_0_K_eV": {"Sn": 0.0, "Al": -4.06}, "in_equilibrium_with": ["elemental Sn", "solid SnO₂ from the Materials Project"]}, "capture_of_a_carrier": {"charge_before": -1, "captures": "hole", "zero_phonon_line_eV": 5.86, "relaxation_energy_eV": 1.38, "mean_phonon_energy_meV": 77, "huang_rhys_factor": 17.8, "classical_barrier_to_nonradiative_capture_eV": 3.63, "emission_peak_if_radiative_eV": 4.48, "emission_width_at_300_K_eV": 0.81}}, "structure": {"cell": {"a": 4.759, "c": 12.995}, "sites": [["Al", "12c", 0, 0, 0.1481], ["O", "18e", 0.3064, 0, 0.25]], "relaxed_in": "r²SCAN", "starting_structure": "a measured one from the Crystallography Open Database"}, "ground_state": {"method": "r²SCAN", "program": "our DFT code", "energy_above_hull_meV_per_atom": 0, "magnetic_order": "none"}, "notes_on_the_results": {"notes": ["Aligned by the mean electrostatic potential, HSE06's valence-band top lies 0.89 eV below r²SCAN's, and its conduction-band bottom 0.05 eV above r²SCAN's, whose gap is 7.16 eV with the supercell's settings. Unless it is said below, a deep level stays put while those edges move, so its depth changes by that edge's shift.", "With r²SCAN, VASP also relaxed the states that are stable or nearly so in a larger supercell, of 190 atoms whose images lie 12.7 Å apart, and corrected them likewise. That changed their energies by −0.02 eV at +1, −0.10 eV at 0 and −0.29 eV at −1. The results include those changes, while the structures, the relaxation that follows a capture and any other state's energy are the first cell's. Counting from the valence-band top, the first cell alone gave (+1/0) at 6.04 eV; (0/−1) at 6.05 eV. A still larger cell might move (+1/−1) by up to as much again, either way.", "The level (+1/−1) takes more than one electron at once, but there the charge 0 lies 0.05 eV higher, so near that a negative U isn't shown.", "At a charge of +1, it has 6 O at 1.96 to 2.10 Å, where Al had 6 O at 1.86 to 1.97 Å. At a charge of −1, it has 6 O at 2.14 to 2.39 Å, where Al had 6 O at 1.86 to 1.97 Å, and lies 0.4 Å off the site.", "At a charge of −1 the defect can capture a hole from the valence-band top, which frees 5.86 eV. The atoms then move, by 2.1 amu^½ Å in mass-weighted distance, and give 1.38 eV to phonons, so the emission peaks at 4.48 eV. Of that relaxation, 0.50 eV is the correction for the cell's size, mostly for the ions' polarisation beyond it. The motion and its forces are only those within the cell. By the forces that set off that motion, the phonons' mean energy is 77 meV, and so the Huang–Rhys factor is 18. That makes the band 0.77 eV wide at half its height in the cold, and 0.81 eV at 300 K. The two states' parabolas cross 3.6 eV up, which is the classical barrier to capture without light. Any error in HSE06's gap passes into these energies. This capture is at the level (0/−1), 5.86 eV above the valence-band top and 2.24 eV below the conduction-band bottom. That isn't among the levels above, since the state at a charge of 0 misses being stable by 0.05 eV where it comes nearest. In that state, with one unpaired electron and 42% of the atoms' spin on one Sn, it has 6 O at 2.06 to 2.23 Å, where Al had 6 O at 1.86 to 1.97 Å. Stiff modes rule the phonons' mean energy, so the Huang–Rhys factor is a lower bound. The hole is taken from its band's edge, though by this method it first traps itself in this crystal, by 0.81 eV, which would lower the zero-phonon line by as much. In our tests in GaN, this method's emission peaks were 0.15 to 0.9 eV too low.", "O₂ is taken as no richer than at 1000 K and 1 bar, and all else is at 0 K. With the Fermi level less than 2.06 eV above the valence-band top its energy is below zero, so it would form until it had pushed the Fermi level back.", "Only the nearest neighbours are listed, so longer bonds may be left out. HSE06 often makes so wide a gap too narrow, by a few tenths of an eV or, in the widest, by over 2 eV, so levels may lie further from one edge or both than is given, and one just inside the true gap may be missed. The edges' error also passes into the formation energies of charged states, and of those with a shallow or localised carrier.", "The functionals r²SCAN and HSE06 agree that this defect can turn positive (a donor level) or negative (an acceptor level), and that it is stable at a charge of +1 and −1. A level counts here however deep it is, and needn't dope the crystal. Further charges may be stable in r²SCAN. The one level that can be compared is (+1/−1): r²SCAN and HSE06 put it 73% and 72% of the way up their gaps, and differ by 1% of the gap. These results aren't independent: the hybrid starts from r²SCAN's structures and spins and tries no other charge, and r²SCAN takes HSE06's band edges. The defect wasn't calculated in DD-RSH-CAM.", "Across a series of dopants on Al's site in this crystal, r²SCAN, HSE06 and DD-RSH-CAM agree on the trend of the levels that all three give as values. Among 5 dopants, 13 pairs of those levels have the same charges and lie at least 5% of the gap apart in some functional, and all three put 13 of these pairs in the same order. That leaves out any level that one of them doesn't settle, on which they may agree less. On whether a dopant can turn positive, negative, both or neither anywhere in the gap, they agree for 6 of the 6 whose stable charges all three give."]}, "run_times": {"this_property": ["Our DFT code, r²SCAN single point (10 atoms, 100 k-points): 6 s on 4 vCPUs (Intel Xeon).", "Our DFT code, HSE06 single point with band energies (10 atoms, 4×4×4 k-mesh, bands at 1 k-point): 9 s on 16 vCPUs (AMD EPYC).", "Our DFT code, r²SCAN single point with band energies (10 atoms, 6×6×6 k-mesh, bands at 4 k-points): 5 s on 4 vCPUs (Intel Xeon).", "Our DFT code, r²SCAN DFPT Γ-point phonons, permittivity and Born charges with their ground state (10 atoms, 100 k-points, further k-points of its own for the field's response): 9 s on 16 vCPUs (AMD EPYC).", "pydefect, finite-size charge corrections, 15 runs: 2 s each on 4 vCPUs (Intel Xeon), summing to 30 s.", "Its runs, timed or not, include those on the perfect crystal, and any on an element, but not those behind its hull of competing phases."]}}